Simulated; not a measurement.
{"formula": "K2Cu2TeO6", "space_group": "C2/m", "property": "electric field gradients and quadrupole couplings", "method": {"name": "r²SCAN+U (U = 3 eV on Cu)", "program": "dft", "known_error": "In our tests on 74 crystals, none a known magnet or with a U, 83 quadrupole couplings lay typically 10% from the measured ones, but small ones can be far off, and in four salts with nearly degenerate d orbitals Fe's Mössbauer splittings were mostly 1.6 to 3 times too large."}, "notes": ["The gradients are for atoms at rest. Vzz is the tensor's principal value of largest size. A coupling is the size of eQVzz/h, for the isotope's tabulated quadrupole moment Q (Stone, IAEA, INDC(NDS)-0833, 2021). A site's number counts its element's sites in the structure's order.", "Spin–orbit coupling is left out, which can move the gradients at and beside Te. In our tests it moved some heavy elements' by next to nothing, and Bi's in Bi₂Se₃ by over half.", "The gradients are those of the magnetic state, whose order, uneven filling of the orbitals or slight distortion can give a site a gradient or an asymmetry that the structure's symmetry forbids. Where it makes a site's atoms differ, the largest is given. An NQR line leaves out the hyperfine field of that order, which would split it.", "The remaining notes are on the crystal's structure and ground state.", "In our tests on ten oxides and oxychlorides of divalent Cu, the gap in r²SCAN with a U missed measured ones by 0.4 eV on average, and was from 1.0 too narrow to 0.4 too wide.", "r²SCAN+U can choose the wrong magnetic order, or give one to a crystal that really has none."], "caution": "The crystal's structure or ground state is in some doubt; see the notes after the results.", "structure": {"cell": {"a": 5.799, "b": 8.747, "c": 6.693, "beta": 112.6}, "sites": [["K", "4g", 0, 0.1812, 0], ["Cu", "4h", 0, 0.3343, 0.5], ["Te", "2c", 0, 0, 0.5], ["O", "4i", 0.2522, 0, 0.362], ["O", "8j", 0.1843, 0.1615, 0.6874]], "relaxed_in": "r²SCAN+U (U = 3 eV on Cu)", "starting_structure": "a calculated one, made by putting other elements into a structure from the Materials Project or the Crystallography Open Database and relaxing it with the learned potential PET-OMat"}, "values": {"sites": {"K": {"Vzz_1e21_V_per_m2": -5.42, "asymmetry": 0.0, "isotope": "39K", "quadrupole_coupling_size_MHz": 7.9, "highest_NQR_line_MHz": 3.95}, "Cu": {"Vzz_1e21_V_per_m2": -15.3, "asymmetry": 0.18, "Vzz_axis": "at 82° to its shortest bond (to O)", "isotope": "63Cu", "quadrupole_coupling_size_MHz": 81.4, "highest_NQR_line_MHz": 40.9}, "Te": {"Vzz_1e21_V_per_m2": 11.6, "asymmetry": 0.54}, "O1": {"Vzz_1e21_V_per_m2": 8.48, "asymmetry": 0.41, "isotope": "17O", "quadrupole_coupling_size_MHz": 5.25, "highest_NQR_line_MHz": 1.53}, "O2": {"Vzz_1e21_V_per_m2": 9.81, "asymmetry": 0.68, "isotope": "17O", "quadrupole_coupling_size_MHz": 6.07, "highest_NQR_line_MHz": 1.69}}}, "ground_state": {"method": "r²SCAN+U", "program": "dft", "energy_above_hull_meV_per_atom": 0, "magnetic_order": "antiferromagnetic"}, "notes_on_the_results": {"notes": ["By Löwdin's projections, Cu's d orbitals hold 9.30 electrons, and dxy + dx²−y² − (dxz + dyz)/2 − dz² is −0.64, with z along the axis of Vzz. These counts move charge from anions to cations, so they compare only between sites with like neighbours, and to about 0.03 electron. A positive imbalance makes Vzz more positive, but uneven p orbitals, which aren't counted, often outweigh it.", "The remaining notes are on the crystal's structure and ground state.", "The electrons with a U may settle in several states, and this is the lowest that a search found in this cell."]}, "run_times": {"this_property": ["r²SCAN+U single point with electric field gradients (22 atoms, 180 k-points, spin-polarised): 28 s on 16 vCPUs (AMD EPYC).", "r²SCAN+U single point (22 atoms, 180 k-points, spin-polarised): 62 s on 16 vCPUs (Intel Xeon).", "Together these used 24 vCPU-minutes."]}}